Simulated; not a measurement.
{"material": "Ir(111) on PdSi(111) (MnP structure)", "family": "metal films on ceramics with which they would react", "design": {"metal": "Ir(111)", "substrate": "PdSi(111)"}, "interface": "Ir(111) on PdSi(111) (MnP structure)", "metal_structure": "fcc", "model": "A clean film on a clean face, at 0 K. It is strained to a common cell with at least six of its atoms to a layer, and never to a smaller one or a multiple of that, even where the two lattices match, so it usually meets the face at many different sites. The work of adhesion is the work to part them, or twice the metal's surface energy if that is less. The contact angle follows from it by the Young–Dupré equation.", "method": "r²SCAN+rVV10 with PAW at 450 eV, in the DFT code. The learned potential PET-MAD searched for the face's reconstruction and the film's placing, and DFT relaxed the lowest that it found, with the ceramic's lower half held and the film's outer layers rigid. There is no dipole correction. Each material's crystal and surface energy, and an insulator's band edges, were calculated once beforehand, and aren't among this design's timed runs.", "check_against_measurements": {"summary": "This method failed its check. On 45 pairs that would react, changes in the work of adhesion were 1.3 J/m² from those of liquid drops, mostly read at second hand, where 0.45 was allowed and predicting none gives 0.94. Under half of the large changes had the right sign. The drops' works were divided by 0.78, for temperature. A real drop lies on the products of its reaction, while this film lies on the unreacted crystal. The angle was not scored, and the height and any barrier are unchecked.", "properties": {}}, "known_limit": "The work to part is the strained film's, while the metal's surface energy is the unstrained one. The contact angle, the cap on the work of adhesion and any interface energy therefore mix the two, and may be biased where the strain changes the film's area by over 5%, as it does in this cell. The size of that bias wasn't calculated.", "caution": "Some of these results are doubtful; see the notes after them.", "work_of_adhesion_J_per_m2": 3.47, "work_to_part_J_per_m2": 3.47, "work_to_part_before_sides_relax_J_per_m2": 4.73, "work_to_part_by_PET_MAD_J_per_m2": 3.01, "given_back_as_sides_relax_J_per_m2": {"film": 0.75, "ceramic": 0.51}, "contact_angle_degrees": 79, "metal_surface_energy_J_per_m2": 2.91, "ceramic_surface_energy_mean_of_both_faces_J_per_m2": 1.53, "first_layer_above_highest_ceramic_atom_angstrom": 1.72, "first_layer_to_nearest_ceramic_atom": {"Ir–Pd": {"least_angstrom": 2.64, "mean_angstrom": 2.96, "film_atoms": 15, "film_atoms_near_the_least": 12, "near_means_within_angstrom": 0.35}, "Ir–Si": {"least_angstrom": 2.34, "mean_angstrom": 2.63, "film_atoms": 15, "film_atoms_near_the_least": 11, "near_means_within_angstrom": 0.35}}, "in_the_top_angstrom_of_a_cell_of_the_bare_face": "3 Pd and 3 Si", "area_angstrom2": 88.9, "film_principal_strains": [-0.0005, -0.0689], "angle_as_laid_between_film_shortest_in_plane_bond_and_face_shortest_repeat_degrees": 0.0, "k_mesh": [4, 2, 1], "crystals": ["PdSi is indexed in Pnma, with a = 5.577 Å, b = 3.423 Å, c = 6.132 Å, as DFT relaxed it. It started from the Crystallography Open Database's entry 1527349, which PET-MAD relaxed first."], "structure_relaxed_by_PET_MAD": {"cell_angstrom": [[-1.79, 6.791, 0.0], [-13.087, 0.0, 0.0], [0.0, 0.0, 29.254]], "elements": ["Pd", "Pd", "Si", "Si", "Pd", "Pd", "Si", "Si", "Si", "Si", "Pd", "Pd", "Si", "Si", "Pd", "Pd", "Pd", "Pd", "Si", "Si", "Pd", "Pd", "Si", "Si", "Si", "Si", "Pd", "Pd", "Si", "Si", "Pd", "Pd", "Pd", "Pd", "Si", "Si", "Pd", "Pd", "Si", "Si", "Si", "Si", "Pd", "Pd", "Si", "Si", "Pd", "Pd", "Pd", "Pd", "Si", "Si", "Pd", "Pd", "Si", "Si", "Si", "Si", "Pd", "Pd", "Si", "Si", "Pd", "Pd", "Ir", "Ir", "Ir", "Ir", "Ir", "Ir", "Ir", "Ir", "Ir", "Ir", "Ir", "Ir", "Ir", "Ir", "Ir", "Ir", "Ir", "Ir", "Ir", "Ir", "Ir", "Ir", "Ir", "Ir", "Ir", "Ir", "Ir", "Ir", "Ir", "Ir", "Ir", "Ir", "Ir", "Ir", "Ir", "Ir", "Ir", "Ir", "Ir", "Ir", "Ir", "Ir", "Ir", "Ir", "Ir", "Ir", "Ir", "Ir", "Ir", "Ir", "Ir", "Ir", "Ir", "Ir", "Ir", "Ir", "Ir", "Ir", "Ir", "Ir"], "positions_angstrom": [[-3.423, 3.592, 5.5], [-9.966, 3.592, 5.5], [-5.716, 2.995, 5.893], [-12.259, 2.995, 5.893], [-7.438, 4.768, 6.27], [-13.981, 4.768, 6.27], [-3.303, 5.844, 6.107], [-9.846, 5.844, 6.107], [-5.684, 6.466, 6.26], [-12.228, 6.466, 6.26], [-6.4, 0.726, 6.483], [-12.944, 0.726, 6.483], [-1.65, 2.385, 6.56], [-8.193, 2.385, 6.56], [-4.016, 1.803, 7.497], [-10.559, 1.803, 7.497], [-4.998, 4.532, 7.792], [-11.541, 4.532, 7.792], [-7.373, 4.095, 8.524], [-13.917, 4.095, 8.524], [-2.596, 5.825, 8.733], [-9.14, 5.825, 8.733], [-4.996, 6.716, 8.867], [-11.539, 6.716, 8.867], [-5.778, 0.869, 8.886], [-12.322, 0.869, 8.886], [-1.641, 1.796, 9.082], [-8.184, 1.796, 9.082], [-3.394, 3.502, 9.277], [-9.938, 3.502, 9.277], [-5.802, 3.022, 10.056], [-12.345, 3.022, 10.056], [-6.735, 5.732, 10.367], [-13.25, 5.766, 10.329], [-2.618, 5.32, 11.152], [-9.114, 5.218, 11.17], [-2.598, 0.246, 11.404], [-9.053, 0.194, 11.28], [-4.993, 1.139, 11.437], [-11.484, 1.125, 11.522], [-1.014, 2.132, 11.564], [-7.531, 2.083, 11.564], [-3.41, 3.002, 11.639], [-9.926, 2.925, 11.618], [-5.238, 4.623, 11.982], [-11.676, 4.667, 11.939], [-7.612, 4.153, 12.789], [-14.082, 4.297, 12.612], [-0.137, 0.26, 12.938], [-6.689, 0.171, 12.898], [-4.382, 6.375, 13.759], [-10.882, 6.528, 13.687], [-4.278, 1.269, 13.755], [-10.736, 1.451, 13.998], [-6.542, 1.951, 14.626], [-13.29, 2.428, 14.159], [-2.971, 2.704, 15.094], [-8.982, 2.71, 15.037], [-5.242, 3.941, 14.285], [-11.846, 4.351, 14.301], [-7.006, 5.769, 14.675], [-13.62, 6.068, 14.801], [-2.738, 5.094, 14.69], [-9.298, 5.177, 14.839], [-13.044, 6.008, 17.08], [-13.384, 10.54, 17.12], [-11.88, 8.32, 16.934], [-15.648, 6.213, 17.171], [-15.781, 10.48, 16.071], [-14.401, 8.228, 16.174], [-18.185, 6.249, 16.025], [-18.434, 10.72, 17.12], [-17.034, 8.372, 17.076], [-20.764, 6.198, 17.028], [-21.071, 10.79, 17.07], [-19.708, 8.528, 16.482], [-23.46, 6.102, 17.108], [-23.778, 10.667, 17.128], [-22.327, 8.452, 16.772], [-13.115, 7.654, 19.299], [-11.65, 5.392, 19.312], [-11.952, 9.908, 19.31], [-15.72, 7.683, 19.329], [-14.268, 5.4, 19.341], [-14.568, 9.916, 19.366], [-18.342, 7.664, 19.292], [-16.879, 5.413, 19.358], [-17.171, 9.924, 19.305], [-20.95, 7.68, 19.284], [-19.49, 5.43, 19.301], [-19.803, 9.93, 19.259], [-23.58, 7.672, 19.256], [-22.114, 5.421, 19.329], [-22.41, 9.923, 19.299], [-13.245, 9.173, 21.54], [-11.776, 6.909, 21.54], [-10.306, 4.646, 21.54], [-15.862, 9.173, 21.54], [-14.393, 6.909, 21.54], [-12.924, 4.646, 21.54], [-18.48, 9.173, 21.54], [-17.01, 6.909, 21.54], [-15.541, 4.646, 21.54], [-21.097, 9.173, 21.54], [-19.628, 6.909, 21.54], [-18.158, 4.646, 21.54], [-23.714, 9.173, 21.54], [-22.245, 6.909, 21.54], [-20.776, 4.646, 21.54], [-13.031, 6.155, 23.754], [-13.352, 10.682, 23.754], [-11.883, 8.418, 23.754], [-15.648, 6.155, 23.754], [-15.969, 10.682, 23.754], [-14.5, 8.418, 23.754], [-18.265, 6.155, 23.754], [-18.587, 10.682, 23.754], [-17.117, 8.418, 23.754], [-20.883, 6.155, 23.754], [-21.204, 10.682, 23.754], [-19.735, 8.418, 23.754], [-23.5, 6.155, 23.754], [-23.821, 10.682, 23.754], [-22.352, 8.418, 23.754]]}, "structure_relaxed_by_DFT": {"cell_angstrom": [[-1.79, 6.791, 0.0], [-13.087, 0.0, 0.0], [0.0, 0.0, 29.254]], "elements": ["Pd", "Pd", "Si", "Si", "Pd", "Pd", "Si", "Si", "Si", "Si", "Pd", "Pd", "Si", "Si", "Pd", "Pd", "Pd", "Pd", "Si", "Si", "Pd", "Pd", "Si", "Si", "Si", "Si", "Pd", "Pd", "Si", "Si", "Pd", "Pd", "Pd", "Pd", "Si", "Si", "Pd", "Pd", "Si", "Si", "Si", "Si", "Pd", "Pd", "Si", "Si", "Pd", "Pd", "Pd", "Pd", "Si", "Si", "Pd", "Pd", "Si", "Si", "Si", "Si", "Pd", "Pd", "Si", "Si", "Pd", "Pd", "Ir", "Ir", "Ir", "Ir", "Ir", "Ir", "Ir", "Ir", "Ir", "Ir", "Ir", "Ir", "Ir", "Ir", "Ir", "Ir", "Ir", "Ir", "Ir", "Ir", "Ir", "Ir", "Ir", "Ir", "Ir", "Ir", "Ir", "Ir", "Ir", "Ir", "Ir", "Ir", "Ir", "Ir", "Ir", "Ir", "Ir", "Ir", "Ir", "Ir", "Ir", "Ir", "Ir", "Ir", "Ir", "Ir", "Ir", "Ir", "Ir", "Ir", "Ir", "Ir", "Ir", "Ir", "Ir", "Ir", "Ir", "Ir", "Ir", "Ir"], "positions_angstrom": [[-3.423, 3.592, 5.5], [-9.966, 3.592, 5.5], [-5.716, 2.995, 5.893], [-12.259, 2.995, 5.893], [-7.438, 4.768, 6.27], [-13.981, 4.768, 6.27], [-3.303, 5.844, 6.107], [-9.846, 5.844, 6.107], [-5.684, 6.466, 6.26], [-12.228, 6.466, 6.26], [-6.4, 0.726, 6.483], [-12.944, 0.726, 6.483], [-1.65, 2.385, 6.56], [-8.193, 2.385, 6.56], [-4.016, 1.803, 7.497], [-10.559, 1.803, 7.497], [-4.998, 4.532, 7.792], [-11.541, 4.532, 7.792], [-7.373, 4.095, 8.524], [-13.917, 4.095, 8.524], [-2.596, 5.825, 8.733], [-9.14, 5.825, 8.733], [-4.996, 6.716, 8.867], [-11.539, 6.716, 8.867], [-5.778, 0.869, 8.886], [-12.322, 0.869, 8.886], [-1.641, 1.796, 9.082], [-8.184, 1.796, 9.082], [-3.394, 3.502, 9.277], [-9.938, 3.502, 9.277], [-5.802, 3.022, 10.056], [-12.345, 3.022, 10.056], [-6.732, 5.723, 10.349], [-13.25, 5.781, 10.328], [-2.613, 5.324, 11.139], [-9.098, 5.222, 11.179], [-2.62, 0.24, 11.378], [-9.048, 0.189, 11.262], [-4.998, 1.131, 11.418], [-11.488, 1.137, 11.524], [-1.035, 2.14, 11.561], [-7.54, 2.08, 11.541], [-3.414, 3.014, 11.638], [-9.934, 2.957, 11.609], [-5.268, 4.602, 11.971], [-11.704, 4.672, 11.957], [-7.641, 4.097, 12.832], [-14.084, 4.29, 12.584], [-0.192, 0.262, 12.882], [-6.705, 0.174, 12.867], [-4.389, 6.339, 13.717], [-10.927, 6.629, 13.696], [-4.281, 1.238, 13.738], [-10.786, 1.579, 13.972], [-6.543, 1.934, 14.609], [-13.273, 2.473, 14.139], [-2.953, 2.662, 15.03], [-8.939, 2.725, 14.93], [-5.268, 3.924, 14.291], [-11.965, 4.534, 14.357], [-7.035, 5.741, 14.634], [-13.746, 6.221, 14.771], [-2.739, 5.039, 14.592], [-9.351, 5.201, 14.763], [-13.018, 6.014, 16.986], [-13.381, 10.535, 17.028], [-11.87, 8.333, 16.852], [-15.648, 6.176, 17.066], [-15.826, 10.483, 16.088], [-14.431, 8.239, 16.15], [-18.178, 6.221, 15.956], [-18.464, 10.695, 17.016], [-17.059, 8.334, 17.006], [-20.774, 6.154, 16.937], [-21.083, 10.751, 16.981], [-19.707, 8.487, 16.454], [-23.458, 6.098, 17.023], [-23.781, 10.663, 17.022], [-22.335, 8.431, 16.76], [-13.116, 7.628, 19.175], [-11.64, 5.371, 19.201], [-11.955, 9.891, 19.2], [-15.71, 7.674, 19.212], [-14.268, 5.38, 19.23], [-14.567, 9.901, 19.266], [-18.337, 7.652, 19.196], [-16.87, 5.405, 19.232], [-17.164, 9.906, 19.204], [-20.939, 7.665, 19.163], [-19.48, 5.412, 19.188], [-19.797, 9.918, 19.167], [-23.584, 7.657, 19.15], [-22.109, 5.403, 19.222], [-22.405, 9.912, 19.196], [-13.247, 9.16, 21.444], [-11.778, 6.896, 21.444], [-10.309, 4.633, 21.444], [-15.865, 9.16, 21.444], [-14.395, 6.896, 21.444], [-12.926, 4.633, 21.444], [-18.482, 9.16, 21.444], [-17.013, 6.896, 21.444], [-15.544, 4.633, 21.444], [-21.099, 9.16, 21.444], [-19.63, 6.896, 21.444], [-18.161, 4.633, 21.444], [-23.717, 9.16, 21.444], [-22.248, 6.896, 21.444], [-20.778, 4.633, 21.444], [-13.033, 6.142, 23.657], [-13.354, 10.669, 23.657], [-11.885, 8.406, 23.657], [-15.651, 6.142, 23.657], [-15.972, 10.669, 23.657], [-14.502, 8.406, 23.657], [-18.268, 6.142, 23.657], [-18.589, 10.669, 23.657], [-17.12, 8.406, 23.657], [-20.885, 6.142, 23.657], [-21.206, 10.669, 23.657], [-19.737, 8.406, 23.657], [-23.503, 6.142, 23.657], [-23.824, 10.669, 23.657], [-22.354, 8.406, 23.657]]}, "notes_on_the_results": {"warnings": ["The first layer has been pulled out of shape. For 1 of its 15 Ir, the nearest atom of the film's other layers is 3.55 Å away, against 2.65 Å as it was laid. Parting the film just behind that layer wasn't calculated.", "The ceramic itself would cleave for less than the work of adhesion, at 3.06 J/m².", "By PET-MAD's energies of known phases, these two would react, by 0.29 eV an atom. This is their contact before any new phase has grown."]}, "run_times": ["search of a film's placings with PET-MAD (124 atoms): 177 s on 16 vCPUs (AMD EPYC).", "r²SCAN+rVV10 relaxation of a slab, 5 runs (60 to 124 atoms): 64 to 979 s each on 16 vCPUs (Intel Xeon)."]}